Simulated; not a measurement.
{"step": "RuO(C6H6)* → Ru(C6H6)* + O*", "abbreviations": {"C6H6": "benzene, C6H6"}, "face": "Ru(0001)", "about": "Part of a network of reactions for the thermal atomic layer deposition of Ru on itself. The slab was cut from the crystal at rev-vdW-DF2's lattice (a = 2.711, c = 4.276 Å), and is 6.4 Å thick, with its lowest 50% of atoms held. In rev-vdW-DF2's tests of this slab with Cl, CO and an adatom, a finer k-mesh than the energies' moved an energy of adsorption by up to 0.01 eV (0.5%), a wider cell (where the site was the same) by 0.01 eV (0.6%), and more held layers by 0.07 eV (3.3%), where the percentages are of those energies' mean size.", "method": "Plane-wave PAW DFT in our DFT code. rev-vdW-DF2 made the structures and vibrations, from starts that learned potentials proposed, and r²SCAN+rVV10, optB88-vdW and RPBE are single points on those structures. optB88-vdW is close kin to rev-vdW-DF2, so their agreement shows little, and RPBE has no dispersion, so it binds large fragments too weakly. A star marks what is adsorbed. Each fragment is alone in its cell on a clean face, where a film that grows is crowded and rough. Energies are electronic, with no zero-point energy unless they say so. The slab is Ru64, with its lowest 32 atoms held, in a cell of 1.02 nm² by 25 Å, with a dipole correction. Its k-mesh is 2×2 shifted for structures and 3×3 shifted for energies, which are extrapolated from a Gaussian smearing of 0.2 eV. Each energy had a search for lower electronic states. rev-vdW-DF2's also tested for a magnet, and the other methods have spin only where it found one. Wavenumbers are with the slab held still, so by the reduced mass the stretch of a bond to one of its atoms is too low, by up to about half where that atom is much the lighter. Reactants and products are each at their lowest found, and apart, from runs that aren't among those timed here. Atoms count as bonded within 1.22 times the sum of their covalent radii plus 0.1 Å, and hollows of different stacking aren't told apart.", "search": "The learned potential PET-MAD began 18 scans and 40 guesses with the bonds half made, and refined the lowest, which it also tried at 24 other places. Another learned potential climbed from 32 copies of the lowest tops. DFT tried 2 of the lowest paths, and a lower one may exist. Moves between sites and conformers are taken to be faster than the step. One calculator jumped between all these structures, which is the likely cause of any warning on its trajectory's energy.", "known_errors": ["Against 15 barriers of small molecules on Ru, Rh, Ir and NiAl, derived from measurements (three are those of functionals that match molecular beams, one of them RPBE), the mean absolute error was 0.41 eV (46% of the mean size) in rev-vdW-DF2, 0.50 (55%) in r²SCAN+rVV10, 0.35 (39%) in optB88-vdW and 0.16 (18%) in RPBE. On average rev-vdW-DF2 put the 7 from the gas 0.56 eV (77%) too low, the 5 splittings on the surface 0.29 eV (31%) too low and the 3 recombinations 0.28 eV (22%) too high. In rev-vdW-DF2, 29 differences between them of over 0.2 eV (0.87 on average) were 58% off, and 86% had the right sign. So rev-vdW-DF2 missed our pass mark (0.2 eV and 25%, with differences under 50% off and 85% right in sign). RPBE met it. Trends between faces are barely tested. No measured case had a halogen, a precursor or a large ligand, or was on Mo or a silicide.", "In all 26 whole reactions that were checked against tabulated enthalpies (of metal halides, carbonyls and RuO₄), all four methods put the way from the gaseous precursor to the film too far uphill, by a mean 1.6 to 1.9 eV a molecule (47% to 57% of the mean size). Their spread doesn't show this error, and how it's shared among the steps is unknown.", "A random 162 steps were searched again on PET-MAD alone, about three times as hard and from another seed. In rev-vdW-DF2 its top was over 0.1 eV lower (about 14% of a typical barrier) in 24, and that much higher in 11. Only 10 of the lower ones were converged saddles that lead to the products, and those were at most 0.5 eV lower.", "As a test of the program alone, VASP made r²SCAN+rVV10 single points on the same structures for 1099 steps of smaller fragments without spin. Its barriers differed from our DFT code's by a mean 0.004 eV (0.6% of their mean size), and by at most 0.03."], "outcome": "The top is a saddle that was converged on DFT's forces, with a negative curvature along its mode. DFT relaxations from its two sides gave the structures before and after it. Those could stop at 0.05 eV/Å, so either may be a shelf and no true minimum.", "top_above_the_reactants_eV": {"rev-vdW-DF2": 0.29, "r²SCAN+rVV10": 0.35, "optB88-vdW": 0.14, "RPBE": -0.43, "range": "0.78 eV, 258% of their mean size (0.21 eV without RPBE)"}, "reaction_energy_eV": {"rev-vdW-DF2": -0.5, "r²SCAN+rVV10": -0.5, "optB88-vdW": -0.66, "RPBE": -1.18, "range": "0.68 eV, 96% of their mean size (0.16 eV without RPBE)", "signs": "agree"}, "rates": {"about": "By transition-state theory, at kT/h over the highest in free energy of the top and the two sides, with no tunnelling, diffusion or count of equivalent paths. Where two fragments meet, a constant is per site, and is to be multiplied by both coverages. The adsorbate's atoms vibrate harmonically on a rigid slab, with imaginary modes and those under 50 cm⁻¹ raised to that, which understates the entropy of what is loosely bound.", "°C": [200, 300, 400], "forward": {"rev-vdW-DF2_zero_point_change_to_the_top_eV": 0.07, "rev-vdW-DF2_prefactor_over_the_top_at_300_°C_per_s": "3.9e+13", "log10_rate_constant_per_s": {"rev-vdW-DF2": [9.7, 10.4, 10.9], "r²SCAN+rVV10": [9.1, 9.9, 10.5], "optB88-vdW": [11.4, 11.8, 12.0], "RPBE": [13.0, 13.1, 13.1], "range": [3.9, 3.2, 2.6], "range_without_RPBE": [2.3, 1.9, 1.5]}}, "backward": {"rev-vdW-DF2_zero_point_change_to_the_top_eV": -0.02, "rev-vdW-DF2_prefactor_over_the_top_at_300_°C_per_s": "2.1e+12", "log10_rate_constant_per_s": {"rev-vdW-DF2": [4.0, 5.5, 6.5], "r²SCAN+rVV10": [3.4, 5.0, 6.1], "optB88-vdW": [4.0, 5.5, 6.5], "RPBE": [0.1, 2.2, 3.7], "range": [3.9, 3.3, 2.8], "range_without_RPBE": [0.6, 0.5, 0.4]}}}, "in_rev-vdW-DF2": {"apart": {"RuO(C6H6)*": "Ru to 3 Ru; C to 1 Ru (×6); O to 1 Ru", "Ru(C6H6)*": "Ru to 3 Ru", "O*": "O to 3 Ru"}, "along_the_path": {"before": {"eV_against_the_top_on_the_structures_mesh": -0.16, "parting_Ru1–O14_Å": 2.04, "bonded": "Ru to 3 Ru; O to 3 Ru"}, "top": {"eV_against_the_top_on_the_structures_mesh": 0.0, "parting_Ru1–O14_Å": 2.49, "bonded": "Ru to 3 Ru; O to 3 Ru"}, "after": {"eV_against_the_top_on_the_structures_mesh": -0.58, "parting_Ru1–O14_Å": 3.48, "bonded": "Ru to 4 Ru; O to 3 Ru"}}, "at_the_top": {"bonds_to_the_slab_Å": {"Ru1–Ru(s)": [2.52, 2.59, 2.87], "O14–Ru(s)": [2.02, 2.02, 2.08]}, "own_bonds_Å": {"Ru1–C2": 2.17, "Ru1–C4": 2.18, "C2–C4": 1.43, "Ru1–C6": 2.26, "C4–C6": 1.43, "Ru1–C8": 2.27, "C6–C8": 1.42, "Ru1–C10": 2.24, "C8–C10": 1.43, "Ru1–C12": 2.23, "C2–C12": 1.42, "C10–C12": 1.42}, "bader_charge_e": -0.49, "bader_charges_e": {"Ru1": 0.45, "C2": -0.08, "C4": -0.09, "C6": -0.06, "C8": -0.07, "C10": -0.08, "C12": -0.06, "O14": -0.91}, "work_function_eV": {"clean": 5.3, "with_it": 4.06}, "d_band_centre_of_the_bonded_atoms_when_clean_eV": -1.46, "largest_move_of_a_slab_atom_Å": 0.12, "wavenumbers_cm-1": "98i 39 46 63 84 134 216 280 313 346 369 399 406 445 577 586 597 773 835 859 900 907 929 959 981 983 1000 1121 1124 1132 1311 1369 1412 1422 1466 1479 3067 3074 3091 3099 3105 3109", "structure_Å": "Ru1 0.00 0.00 2.13; C2 1.32 1.23 3.34; H3 2.16 1.82 2.97; C4 0.00 1.81 3.34; H5 -0.14 2.83 2.97; C6 -1.12 1.05 3.79; H7 -2.12 1.48 3.75; C8 -0.93 -0.30 4.17; H9 -1.79 -0.92 4.41; C10 0.37 -0.88 4.15; H11 0.49 -1.94 4.36; C12 1.51 -0.11 3.77; H13 2.50 -0.57 3.72; O14 -1.39 -1.88 1.27; Ru(s) -1.47 -0.30 0.02; Ru(s) 1.35 -0.37 0.03; Ru(s) -0.09 1.96 0.04; Ru(s) 0.00 -2.74 0.08; Ru(s) -2.85 -2.75 0.08"}}, "notes": ["In RPBE the top lies below the reactants or the products, so the barrier is only the rise to the higher of those."], "notes_on_the_results": {"doubts": ["RuO(C6H6)* has a ring that lies on the slab, and holds its Ru by only one carbon, so it's well on the way to splitting."]}, "run_times": ["a search for a fragment's poses with the learned potential PET-MAD (78 atoms): 436 s on 16 vCPUs (AMD EPYC).", "a search for a step's saddles with the learned potential PET-MAD (78 atoms): 1,087 s on 16 vCPUs (AMD EPYC).", "rev-vdW-DF2 search for a saddle and its ends in our DFT code, with the learned potential PET-MAD choosing the steps (78 atoms): 644 s on 16 vCPUs (AMD EPYC).", "rev-vdW-DF2 relaxation of a slab in our DFT code (64 atoms): 29 s on 16 vCPUs (AMD EPYC).", "rev-vdW-DF2 single point on a slab in our DFT code, with a search for lower electronic states, 3 runs (64 to 78 atoms): 18 to 323 s each on 16 vCPUs (AMD EPYC).", "r²SCAN+rVV10 single point on a slab in our DFT code, with a search for lower electronic states, 2 runs (64 to 78 atoms): 115 to 205 s each on 16 vCPUs (AMD EPYC).", "optB88-vdW single point on a slab in our DFT code, with a search for lower electronic states, 2 runs (64 to 78 atoms): 35 to 64 s each on 16 vCPUs (AMD EPYC).", "RPBE single point on a slab in our DFT code, with a search for lower electronic states, 2 runs (64 to 78 atoms): 31 to 45 s each on 16 vCPUs (AMD EPYC).", "searches for saddles and their ends with a learned potential, and not DFT (78 atoms): 13 s on one shared H100.", "rev-vdW-DF2 force constants of an adsorbate by finite differences in our DFT code, 3 runs (78 atoms): 404 to 527 s each on 16 vCPUs (AMD EPYC)."]}